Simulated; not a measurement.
{"formula": "Cu2CoCl5", "space_group": "Cm", "property": "magnetic ground state among collinear orders", "method": {"name": "r²SCAN+U+rVV10 (U = 2.3 eV on Co)", "program": "dft", "known_error": "On oxides and halides with a U in our tests, it told rightly whether a magnet has a net moment or is an antiferromagnet in 158 of 184, missed measured ordered moments by 0.3 μB on average, and gave an order to 10 of 11 that really have none. Its competing phases and elements may have used any of our builds. Put on one zero, their energies agreed within 0.13 meV per atom in nine of ten, but about one magnetic run in fifty ended in another state."}, "notes": ["The moments are spins alone, and a site's is that within a sphere whose radius is about 0.4 of its atom's shortest bond.", "A label such as Cl1 counts that element's sites, in the structure's order.", "r²SCAN binds monovalent Cu in halides too weakly against divalent Cu and the metal, by 0.3 to 0.5 eV for each Cu atom in our tests against measurement. So it makes the real CuCl, CuBr and CuI unstable, and halides with less Cu too stable."], "caution": "Some of these results are doubtful; see the notes after them.", "structure": {"cell": {"a": 9.731, "b": 7.701, "c": 5.673, "beta": 125.51}, "sites": [["Cu", "4b", 0, 0.227, 0], ["Co", "2a", 0.1977, 0, 0.5832], ["Cl", "2a", 0.1832, 0, 0.9763], ["Cl", "2a", 0.5164, 0, 0.8671], ["Cl", "2a", 0.9172, 0, 0.1637], ["Cl", "4b", 0.2321, 0.2879, 0.5136]], "relaxed_in": "r²SCAN+U+rVV10 (U = 2.3 eV on Co)", "starting_structure": "a calculated one from the Alexandria database"}, "values": {"magnetic_order": "antiferromagnetic", "kind_of_order_is_decided_in_this_method": false, "net_moment_μB_per_formula_unit": 0.0, "site_moments_μB": {"Cu": [0.35, -0.35], "Co": [2.6, -2.6], "Cl1": [0.03, -0.03], "Cl2": [0.1, -0.1], "Cl3": [0.1, -0.1], "Cl4": [0.12, -0.12]}, "list_of_orders": [{"order": "the ground state's order (spins opposed in none of the Co–Cu pairs at 3.21 Å, none at 3.25 Å, all at 4.20 Å and none of the bridged Cu–Cu pairs at 4.89 Å)", "energy_meV_per_magnetic_atom": -0.7}, {"order": "parallel spins", "energy_meV_per_magnetic_atom": 0}, {"order": "spins opposed in all of the Co–Cu pairs at 3.21 Å, all at 3.25 Å, none at 4.20 Å and none of the bridged Cu–Cu pairs at 4.89 Å", "energy_meV_per_magnetic_atom": 6.6}, {"order": "Co opposed to Cu (spins opposed in all of the Co–Cu pairs at 3.21 Å, all at 3.25 Å, all at 4.20 Å and none of the bridged Cu–Cu pairs at 4.89 Å)", "energy_meV_per_magnetic_atom": 7.7}, {"order": "spins opposed in all of the Co–Cu pairs at 3.21 Å, none at 3.25 Å, none at 4.20 Å and all of the bridged Cu–Cu pairs at 4.89 Å", "energy_meV_per_magnetic_atom": 24}]}, "ground_state": {"method": "r²SCAN+U+rVV10", "program": "dft", "energy_above_hull_meV_per_atom": 97}, "notes_on_the_results": {"notes": ["By their coarse meshes of k-points, the list's energies can be several meV off.", "The crystal's relaxation moved far from the starting structure.", "The crystal's strongest bonds, judged by their lengths, formed layers before its relaxation, and now form a three-dimensional network.", "The magnetic order is undecided, since the lowest states are too close to rank with confidence. One of them has a net moment of 4.0 μB per formula unit, and the values are for another. Spins are parallel out to 3.50 Å, and opposed in all of the Co–Cu pairs at 4.20 Å and in none of the Cu–Cu pairs at 4.21 Å. The pairs that Cl bridges at over 140° are Cu–Cl–Cu at 4.89 Å (163°), all parallel.", "This is the lowest state found from 16 collinear starts. The list's distances and energies, per Cu or Co atom, are from rougher runs with fewer k-points, on the structure relaxed from parallel spins. With the full k-points, and relaxed only where that promised a gain, this state lies 0.7 meV per Cu or Co atom below parallel spins. Relaxing this order promised next to no gain, so its structure is the one to which the parallel start relaxed. The list leaves out further states, from +12.4 up.", "The electrons with a U may settle in several states, and this is the lowest that a search found in this cell.", "The crystal comes out as a metal with its U, which suits insulators: a U favours moments, and an order of charges or orbitals that would open a gap can be missed."]}}